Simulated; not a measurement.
{"formula": "CaLa3Co2O8", "space_group": "Cm", "property": "refractive index and optical absorption", "method": {"name": "r²SCAN+U by independent particles, moved to HSE06's gap, without excitons, local fields, phonons or spin–orbit coupling", "program": "dft", "known_error": "We have no test on magnets, and in our tests on 54 other crystals with direct gaps over 1.2 eV, it missed the refractive index measured below the gap by 3% on average."}, "notes": ["The onsets share the error of HSE06's gap. In our tests on 44 magnetic insulators of 3d metals, HSE06 missed the measured gap, mostly an edge of absorption, by 0.7 eV on average, and was usually too wide.", "The remaining notes are on the crystal's structure and ground state.", "In our tests on oxides, the gap in r²SCAN with a U missed measured ones by 0.5 eV on average, and was about as often too wide as too narrow.", "r²SCAN+U can choose the wrong magnetic order, or give one to a crystal that really has none.", "With a U, an order of the d orbitals can distort a crystal far more than it really does."], "caution": "Some of these results are doubtful; see the notes after them.", "values": {"refractive_index_at_long_wavelengths": 2.46, "electronic_permittivity": 6.07, "refractive_index_at_589_nm": 1.55, "refractive_index_at_589_nm_by_polarisation": {"along c": 1.69, "along b": 1.46, "along a": 2.19}, "birefringence_at_long_wavelengths": 0.507, "birefringence_at_589_nm": 0.727, "abbe_number": null, "onset_of_direct_absorption_at_1_per_μm_eV": 1.78, "onset_above_band_gap_eV": 0.26, "onset_of_direct_absorption_at_10_per_μm_eV": 1.8, "direct_absorption_at_589_nm_per_μm": 30, "efficiency_of_an_ideal_solar_cell_0.5_μm_thick_by_direct_absorption_percent": 22.5}, "structure": {"cell": {"a": 12.599, "b": 5.347, "c": 5.493, "beta": 90.51}, "sites": [["Ca", "2a", 0, 0, 0], ["La", "2a", 0.2161, 0, 0.4985], ["La", "2a", 0.4979, 0, 0.4685], ["La", "2a", 0.7189, 0, 0.975], ["Co", "2a", 0.3629, 0, 0.9847], ["Co", "2a", 0.8639, 0, 0.4853], ["O", "2a", 0.0363, 0, 0.4276], ["O", "2a", 0.1846, 0, 0.9358], ["O", "2a", 0.5344, 0, 0.029], ["O", "2a", 0.6807, 0, 0.5301], ["O", "4b", 0.3464, 0.2541, 0.2421], ["O", "4b", 0.372, 0.2561, 0.7305]], "relaxed_in": "r²SCAN+U (U = 2.3 eV on Co)", "starting_structure": "a calculated one from the Materials Project"}, "ground_state": {"method": "r²SCAN+U", "program": "dft", "energy_above_hull_meV_per_atom": 11, "magnetic_order": "antiferromagnetic"}, "notes_on_the_results": {"notes": ["Every transition is moved up by 1.05 eV, which makes the least direct gap 1.78 eV, as in HSE06. The band gap in HSE06 is 1.52 eV, and without phonons nothing is absorbed between the two.", "The transition across r²SCAN+U's least direct gap is forbidden or nearly so: its Kane energy 2|p|²/m is under 0.01 eV. No transition at that point up to 3.0 eV higher has a mean Kane energy of 1 eV. But absorption is strong just above that gap, so the transition across the least direct gap doesn't describe the edge.", "Some polarisation reaches 1 per μm at 1.78 eV, and at 3.16 eV all of them do, a spread of 1.39 eV. The first polarisation lies along b and the last nearly perpendicular to the bc plane, 90° apart.", "Up to 9 eV, the mean ε₂, smoothed, has peaks of 10 at 1.9 eV, 3.2 at 2.8 eV, 1.4 at 3.7 eV and 1.2 at 4.7 eV.", "Light of 589 nm lies above the direct gap, so the index there is the real part of a complex one, which we haven't tested and which can change fast with the wavelength. The mean index doesn't rise from 656 nm to 486, where it is 3.95 and 2.16, so it has no Abbe number.", "Sunlight (AM1.5G) offers 28.4 mA/cm² above the band gap of 1.52 eV, of which a film 500 nm thick on a mirror, with no reflection at its front, absorbs 20.2 by direct transitions. With only the radiative loss of a perfect absorber with that gap, a film's efficiency would be 22.5%. That is as uncertain as the absorption near the edge.", "The shift exceeds the gap that it corrects, so the strength of the absorption near the edge is uncertain. Where that absorption is strong, the index is uncertain too, even at long wavelengths. In a magnet one shift for all transitions is crude, and those within an ion's own shell, which colour many such crystals, are missing. r²SCAN+U misplaces the f levels of La, so the transitions from or to them are unreliable.", "The remaining notes are on the crystal's structure and ground state.", "The crystal's relaxation began in space group Amm2 with 14 atoms in the primitive cell, and didn't keep that symmetry."]}, "run_times": {"this_property": ["HSE06 single point with band energies (28 atoms, 18 k-points, bands at 7 k-points, spin-polarised): 2.4 min on 16 vCPUs (AMD EPYC).", "r²SCAN+U single point with independent-particle optics, 2 runs (28 atoms, 100 k-points, spin-polarised): 2.2 min (1 k-point for the optics, 138 empty bands) and 2.1 h (183 empty bands) on 16 vCPUs (AMD EPYC).", "Together these used 34 vCPU-hours."]}}